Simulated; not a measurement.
{"formula": "Ti3Ru4Zn", "space_group": "R-3m", "property": "surface energy and work function", "of": {"face": "(0 0 0 1)", "terminations": ["Zn, with Ru at 0.94 Å beneath it as cut", "Ru, with Ti at 0.69 Å beneath it as cut"]}, "method": {"name": "r²SCAN on a slab", "program": "dft", "known_error": "In our r²SCAN tests, work functions were 0.2 eV too low on average and up to 0.7 (37 faces of 16 crystals), and five elements' mean surface energies within 21% of measurement; compounds' are untested."}, "notes": ["The surface stress is rough: in our test on one face of a metal, it went from 0.8 to 1.9 N/m with the mesh and the thickness.", "The cut breaks 24.8 Ru–Zn (2.63 to 2.67 Å), 18.6 Ru–Ru (3.13 Å), 18.6 Ti–Zn (2.98 Å) and 12.4 Ti–Ru (2.58 Å) bonds per nm², for the two new faces together.", "The slab's two sides differ, so its energy and stress are their means, and any pair of numbers is in the order of the terminations.", "The slab is bare and stoichiometric. A learned potential (PET-OMat) chose its cut and starting positions, from which r²SCAN relaxed it, with its middle held. A reconstruction may have been missed, and no other thickness was tried."], "values": {"mean_surface_energy_J_per_m2": 2.52, "work_function_eV": [4.45, 3.99], "mean_tensile_surface_stress_averaged_over_directions_N_per_m": 2.0, "outer_atoms_move_out_from_slab_middle_A": [{"Zn": -0.08}, {"Ru": -0.1}]}, "structure": {"cell": {"a": 4.319, "c": 20.926}, "sites": [["Ti", "3a", 0, 0, 0], ["Ti", "6c", 0, 0, 0.2447], ["Ru", "6c", 0, 0, 0.1216], ["Ru", "6c", 0, 0, 0.3742], ["Zn", "3b", 0, 0, 0.5]], "relaxed_in": "r²SCAN", "starting_structure": "a guess, made by putting other elements into another crystal's structure, and relaxing or resizing it with learned potentials", "slab": {"atoms": 16, "thickness_A": 14.0, "surface_cell": {"a": 4.32, "b": 4.32, "gamma": 120.0}}}, "ground_state": {"method": "r²SCAN", "program": "dft", "energy_above_hull_meV_per_atom": 4, "magnetic_order": "none"}, "notes_on_the_results": {"notes": ["Another cut of this face gives 2.5 J/m²."]}, "run_times": {"this_property": ["The learned potential PET-OMat, first guess at the structure, which DFT may not use (8 atoms): 8 s on 4 vCPUs (AMD EPYC).", "The learned potential PET-OMat, screening and relaxations of candidate slabs, 4 runs (at most 112 atoms): from 34 s (1 face) to 1.9 min (15 faces) on 16 vCPUs, summing to 3.9 min.", "r²SCAN relaxation in a fixed cell, 7 runs (cell with vacuum): from 15 s (16 atoms, 81 k-points, 5 steps) to 77 s (48 atoms, 27 k-points, 5 steps) on 16 vCPUs, summing to 5.5 min.", "r²SCAN single point, 2 runs: 72 s (16 atoms, 169 k-points, cell with vacuum) and 90 s (8 atoms, 1,690 k-points) on 4 vCPUs (Intel Xeon).", "r²SCAN single point, 10 runs: from 24 s (8 atoms, 1,872 k-points) to 2.0 min (16 atoms, 1,040 k-points) on 16 vCPUs, summing to 7.4 min.", "Together these used 4.7 vCPU-hours.", "These runs were for 7 cuts of its faces together."]}}